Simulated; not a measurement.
{"formula": "Cs5CuPoO2", "space_group": "P4/mmm", "property": "spin–orbit splittings at the band edges", "method": {"name": "r²SCAN with spin–orbit coupling", "program": "dft", "known_error": "In our tests on 11 semiconductors with no atom heavier than tellurium, r²SCAN's split-off energies were typically 5% under the measured ones (in Carrier and Wei, arXiv:cond-mat/0403409), while its gaps are usually too narrow, and its spin splittings have had only one test against measurement (Sakano et al., arXiv:1205.3005)."}, "notes": ["The bands, and so the gap, were made self-consistent with spin–orbit coupling, with no atom moved.", "The crystal has an inversion, which with time reversal keeps every level twofold, so no band's spins are split.", "The remaining notes are on the crystal's structure and ground state.", "Nearly all the compounds of Po from which the hull is built are copies of like elements' compounds, so a missing competing phase is likelier than usual.", "r²SCAN+rVV10 puts Cu's and Ag's filled d levels too high, so such a compound's gap is typically 0.6 to 1.1 eV too narrow, and can close."], "values": {"r²SCAN_gap_without_the_coupling_eV": 0.83, "r²SCAN_gap_with_the_coupling_eV": 0.8, "valence_top_at": "Z", "conduction_bottom_at": "Γ", "valence_spin_splitting_meV": 0, "valence_spin_splitting_coefficient_α_eV_Å": 0, "conduction_spin_splitting_meV": 0, "conduction_spin_splitting_coefficient_α_eV_Å": 0}, "structure": {"cell": {"a": 5.944, "c": 9.496}, "sites": [["Cs", "1a", 0, 0, 0], ["Cs", "4i", 0, 0.5, 0.278], ["Cu", "1b", 0, 0, 0.5], ["Po", "1c", 0.5, 0.5, 0], ["O", "2g", 0, 0, 0.3122]], "relaxed_in": "r²SCAN+rVV10", "starting_structure": "a guess, made by putting other elements into another crystal's structure, with its cell estimated from like compounds, by learned potentials and a fit to DFT's volumes"}, "ground_state": {"method": "r²SCAN+rVV10", "program": "dft", "energy_above_hull_meV_per_atom": 0, "magnetic_order": "none"}, "notes_on_the_results": {"notes": ["Without the coupling, neither edge is a threefold level that lies clear of the other bands, so no split-off energy is given."]}, "run_times": {"this_property": ["r²SCAN single point, 2 runs (9 atoms): 18 s (36 k-points) and 35 s (128 k-points) on 4 vCPUs (Intel Xeon).", "r²SCAN single point with band energies, 2 runs (9 atoms, 64 k-points): 27 s (bands at 12 k-points) and 65 s (bands at 63 k-points) on 4 vCPUs (Intel Xeon).", "r²SCAN+SOC single point with band energies (9 atoms, 75 k-points, with a search for the band edges over many further k-points): 3.4 min on 16 vCPUs (Intel Xeon).", "Together these used 64 vCPU-minutes."]}}